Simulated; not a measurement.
{"formula": "RbHg2InI4", "space_group": "P1", "property": "electric field gradients and quadrupole couplings", "method": {"name": "r²SCAN+rVV10", "program": "dft", "known_error": "These runs use's own PAW data, which differ from the ground state's."}, "notes": ["The gradients are for atoms at rest. Vzz is the tensor's principal value of largest size. A coupling is the size of eQVzz/h, for the isotope's tabulated quadrupole moment Q (Stone, IAEA, INDC(NDS)-0833, 2021). A site's number counts its element's sites in the structure's order.", "Spin–orbit coupling is left out, which can move the gradients at and beside Hg, In and I. In our tests it moved some heavy elements' by next to nothing, and Bi's in Bi₂Se₃ by over half.", "The remaining notes are on the crystal's structure and ground state.", "The gap of a halide in r²SCAN+rVV10 is typically 25 to 35% too narrow, by our tests."], "caution": "Some of these results are doubtful; see the notes after them.", "values": {"sites": {"Rb": {"Vzz_1e21_V_per_m2": -2.03, "asymmetry": 0.89, "isotope": "87Rb", "quadrupole_coupling_size_MHz": 6.54, "highest_NQR_line_MHz": 3.67}, "Hg1": {"Vzz_1e21_V_per_m2": -6.04, "asymmetry": 0.89, "Vzz_axis": "towards a neighbouring Hg", "isotope": "201Hg", "quadrupole_coupling_size_MHz": 56.5, "highest_NQR_line_MHz": 31.7}, "Hg2": {"Vzz_1e21_V_per_m2": 3.98, "asymmetry": 0.79, "Vzz_axis": "at 67° to its shortest bond (to Hg)", "isotope": "201Hg", "quadrupole_coupling_size_MHz": 37.2, "highest_NQR_line_MHz": 20.5}, "In": {"Vzz_1e21_V_per_m2": -3.46, "asymmetry": 0.69, "isotope": "115In", "quadrupole_coupling_size_MHz": 64.5, "highest_NQR_line_MHz": 10.3}, "I1": {"Vzz_1e21_V_per_m2": 56.2, "asymmetry": 0.16, "isotope": "127I", "quadrupole_coupling_size_MHz": 935, "highest_NQR_line_MHz": 279}, "I2": {"Vzz_1e21_V_per_m2": 53.2, "asymmetry": 0.03, "isotope": "127I", "quadrupole_coupling_size_MHz": 886, "highest_NQR_line_MHz": 266}, "I3": {"Vzz_1e21_V_per_m2": 49.8, "asymmetry": 0.16, "isotope": "127I", "quadrupole_coupling_size_MHz": 828, "highest_NQR_line_MHz": 247}, "I4": {"Vzz_1e21_V_per_m2": 58.6, "asymmetry": 0.11, "isotope": "127I", "quadrupole_coupling_size_MHz": 975, "highest_NQR_line_MHz": 292}}}, "structure": {"cell": {"a": 7.378, "b": 7.074, "c": 7.233, "alpha": 86.72, "beta": 78, "gamma": 65.17}, "sites": [["Rb", "1a", 0, 0, 0], ["Hg", "1a", 0.1717, 0.452, 0.7821], ["Hg", "1a", 0.652, 0.3456, 0.707], ["In", "1a", 0.5306, 0.7199, 0.2592], ["I", "1a", 0.1766, 1.0041, 0.475], ["I", "1a", 0.49, 0.3541, 0.2478], ["I", "1a", 0.5527, 0.874, 0.8999], ["I", "1a", 0.8827, 0.6583, 0.3629]], "relaxed_in": "r²SCAN+rVV10", "starting_structure": "a calculated one from the Alexandria database"}, "ground_state": {"method": "r²SCAN+rVV10", "program": "dft", "energy_above_hull_meV_per_atom": 95, "magnetic_order": "none"}, "notes_on_the_results": {"notes": ["We haven't compared a gradient at Hg1 and Hg2 with measurement, so the known error doesn't cover it.", "Where the asymmetry is near 1, Vzz's sign and axis say little."]}, "run_times": {"this_property": ["r²SCAN+rVV10 single point with electric field gradients (8 atoms, 140 k-points): 91 s on 4 vCPUs (Intel Xeon)."]}}